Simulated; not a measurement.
{"reaction": "Ga(NCO)3 → Ga(NCO)2 + NCO", "what": "Loss of NCO from tris(isocyanato)gallium as a radical, in the gas", "ligands": {"NCO": "isocyanato"}, "about": "Each species is calculated as one uncharged molecule in vacuum, in its lowest form found, whatever its form in a real solid, liquid or vapour. Molecules are chosen to fill series, and some have never been made.", "series": ["Loss of NCO from M(NCO)3 as a radical, in the gas", "Loss of X from GaX3 as a radical, in the gas", "Loss of NCO from Ga(NCO)Z2 as a radical, in the gas"], "method": {"program": "The DFT code, in Gaussian basis sets, with all electrons and scalar relativity (X2C).", "structures": "Shapes, conformers and spins were searched with the learned potential OrbMol-v2. The lowest few of each spin were then relaxed in PBE0-D3(BJ), which also gave the harmonic vibrations. That used x2c-TZVPPall on C and H, and the energies' basis on other atoms.", "energies": "Single points on those structures, each with a search for lower electronic states, in x2c-TZVPPall (quadruple zeta from K on) with added diffuse functions, and with no counterpoise correction. Open shells are unrestricted, and so is a singlet where that lowers it. Each species has the spin that is lowest in ωB97M-V, which is the main method. ωB97M(2) is a double hybrid.", "CCSD(T)": "On restricted Hartree–Fock orbitals, in x2c-TZVPPall, plus MP2's change on going to x2c-QZVPPall with added diffuse functions. Hf to Hg instead have cc-pwCVTZ-PP and cc-pwCVQZ-PP, with core potentials. The valence is correlated, with any shells just under it, and the rest is frozen. It isn't extrapolated to a complete basis.", "thermal_terms": "An ideal gas at 1 bar, of rigid rotors with PBE0-D3(BJ)'s unscaled harmonic vibrations. The entropy of modes under about 100 cm⁻¹ is damped by Grimme's formula. Only one conformer counts, so entropies and free energies of floppy molecules are rough. All the methods share these terms, and the spin–orbit shift.", "charges_and_bond_orders": "Intrinsic charges and spin populations come from the DFT code's own form of intrinsic atomic orbitals, and bond orders are Wiberg–Mayer indices in similar orbitals.", "spin_orbit_coupling": "Only degenerate radicals' first-order lowering is counted, from their PBE0 orbitals, or for a free atom from the DFT code's built-in PBE atom."}, "check_against_measurements": "This reaction counts as unchecked, as the check had too few cases like it. On 36 measured main-group bond enthalpies (nearly all to H, halogens or alkyls, and none of them to Ga or In), ωB97M-V is off by a mean of 10 kJ/mol (3.1%), and passes the marks that were set beforehand.", "check_of_the_search": "Of 139 random reactions that were searched again, with 2.5 times the effort and other random starts, 0 of 263 species and 2 of 32 saddles came out over 4 kJ/mol lower. The largest fall in a barrier was 41 kJ/mol (13%). The reaction enthalpies moved by a mean of 0.1 kJ/mol (0.04%). That leaves out 1 whose repeat hadn't ended.", "products_less_reactants": {"enthalpy_at_298_K_kJ_per_mol": {"ωB97M-V": 407.0, "PBE0-D3(BJ)": 402.0, "r²SCAN-D4": 390.0, "ωB97M(2)": 416.6, "CCSD(T)": 416.9}, "agreement": "The 5 values agree on its sign. They span 27 kJ/mol, or 7% of ωB97M-V's.", "its_parts_kJ_per_mol": {"ωB97M-V electronic energy": 417.3, "spin–orbit shift": -0.5, "PBE0-D3(BJ) zero-point energy": -11.1, "heating to 298 K": 1.4}, "PBE0-D3(BJ)_entropy_at_298_K_J_per_mol_K": 168, "ωB97M-V_Gibbs_energy_at_1_bar_kJ_per_mol": {"298 K": 357, "500 K": 321, "700 K": 285}, "D3(BJ)_dispersion's_part_of_PBE0's_value_kJ_per_mol": 5.9}, "the_broken_bond_in_PBE0-D3(BJ)": {"ligand": "NCO", "distances_Å": {"Ga–N": 1.798}, "bond_order": 0.83, "relaxed_force_constant_N_per_m": 341, "ligand's_intrinsic_charge_e": -0.41, "ligand's_Bader_charge_e": -0.62, "electronic_energy_to_part_the_unrelaxed_fragments_kJ_per_mol": 428, "their_relaxation_afterwards_kJ_per_mol": {"the rest": -15, "the ligand": -2}}, "ceilings_on_the_rate": {"method": "A rough ceiling, as no path was searched: the equilibrium constant, times the rate at which the two products would rejoin if every collision of hard spheres 5 Å across did so, and at most kT/h. A barrier to rejoining, a change of spin or the need to line up makes the real rate lower, perhaps by powers of ten. It's the forward rate alone, in the high-pressure limit, so a small molecule at a reactor's pressure can be far slower, and a surface far faster. The rates aren't checked against measurements, and an error of 10 kJ/mol changes one 8-fold at 300 °C. The methods share their entropies, whose error can be tenfold too, and isn't in the spread.", "200 °C": {"log10_of_the_rate_per_s": {"ωB97M-V": -26.1, "PBE0-D3(BJ)": -25.6, "r²SCAN-D4": -24.2, "ωB97M(2)": -27.2, "CCSD(T)": -27.2}, "spread_across_methods_in_powers_of_ten": 3.0, "in_ωB97M-V": {"set_by": "the products' parting", "ΔH_kJ_per_mol": 406, "log10_of_the_prefactor_of_exp(−ΔH/RT)_per_s": 18.7}}, "300 °C": {"log10_of_the_rate_per_s": {"ωB97M-V": -18.2, "PBE0-D3(BJ)": -17.8, "r²SCAN-D4": -16.7, "ωB97M(2)": -19.1, "CCSD(T)": -19.1}, "spread_across_methods_in_powers_of_ten": 2.5, "in_ωB97M-V": {"set_by": "the products' parting", "ΔH_kJ_per_mol": 405, "log10_of_the_prefactor_of_exp(−ΔH/RT)_per_s": 18.7}}, "400 °C": {"log10_of_the_rate_per_s": {"ωB97M-V": -12.7, "PBE0-D3(BJ)": -12.3, "r²SCAN-D4": -11.4, "ωB97M(2)": -13.5, "CCSD(T)": -13.5}, "spread_across_methods_in_powers_of_ten": 2.1, "in_ωB97M-V": {"set_by": "the products' parting", "ΔH_kJ_per_mol": 404, "log10_of_the_prefactor_of_exp(−ΔH/RT)_per_s": 18.7}}}, "species": [{"species": "Ga(NCO)3", "name": "tris(isocyanato)gallium", "formula": "C3GaN3O3", "spin": "singlet", "starts_relaxed": {"by the learned potential": 32, "by DFT, until clearly higher": 2}, "in_PBE0-D3(BJ)": {"bonds_to_the_centre": [{"ligand": "NCO", "count": 3, "distances_Å": {"Ga–N": 1.798}, "bond_order": 0.83, "relaxed_force_constant_N_per_m": 341, "ligand's_intrinsic_charge_e": -0.41}], "angles_degrees": {"N–Ga–N": [120]}, "centre's_charge_e": {"intrinsic": 1.23, "Bader": 1.86}, "dipole_moment_D": 0.0, "highest_filled_level_eV": -9.2, "orbital_gap_eV": 7.38, "zero_point_energy_kJ_per_mol": 107.1, "entropy_at_298_K_J_per_mol_K": 432, "strongest_harmonic_infrared_bands_[cm⁻¹,km/mol]": [[198, 63], [542, 178], [689, 135], [1454, 127], [2347, 4729]], "atoms_Å": "Ga 0.000 0.000 0.000; O -2.681 0.262 -2.866; C -1.860 0.472 -2.072; N -1.009 0.772 -1.273; O 1.978 3.202 1.141; C 1.557 2.127 1.011; N 1.174 0.987 0.939; O 0.701 -3.462 1.728; C 0.302 -2.599 1.062; N -0.165 -1.760 0.334"}}, {"species": "Ga(NCO)2", "name": "bis(isocyanato)gallium", "formula": "C2GaN2O2", "spin": "doublet", "⟨S²⟩_in_ωB97M-V": 0.753, "starts_relaxed": {"by the learned potential": 32, "by DFT, until clearly higher": 3}, "in_PBE0-D3(BJ)": {"bonds_to_the_centre": [{"ligand": "NCO", "count": 2, "distances_Å": {"Ga–N": 1.839}, "bond_order": 0.86, "relaxed_force_constant_N_per_m": 274, "ligand's_intrinsic_charge_e": -0.4}], "angles_degrees": {"N–Ga–N": [113]}, "centre's_charge_e": {"intrinsic": 0.8, "Bader": 1.21}, "centre's_intrinsic_spin_population": 0.75, "dipole_moment_D": 1.74, "highest_filled_level_eV": -7.1, "orbital_gap_eV": 2.98, "zero_point_energy_kJ_per_mol": 69.3, "entropy_at_298_K_J_per_mol_K": 369, "strongest_harmonic_infrared_bands_[cm⁻¹,km/mol]": [[503, 143], [650, 36], [674, 47], [1424, 59], [2312, 3625]], "atoms_Å": "Ga 0.000 0.000 0.000; O 2.295 -1.908 2.573; C 1.549 -1.164 2.080; N 0.768 -0.359 1.632; O -2.552 2.636 -1.438; C -1.853 2.025 -0.735; N -1.148 1.436 0.048"}}, {"species": "NCO", "name": "the neutral radical of the isocyanato ligand", "formula": "CNO", "smiles": "[N]=C=O", "spin": "doublet", "⟨S²⟩_in_ωB97M-V": 0.764}], "run_times": ["search over shapes, conformers and spins, with the learned potential OrbMol-v2, 3 runs (3 to 10 atoms): 10 to 57 s each on 4 vCPUs (AMD EPYC).", "PBE0-D3(BJ) relaxations and vibrations, in the DFT code (10 atoms): 352 s on 8 vCPUs (AMD EPYC).", "single points in four functionals, with PBE0's charges and bond orders, in the DFT code (10 atoms): 103 s on 8 vCPUs (AMD EPYC).", "PBE0-D3(BJ) relaxations and vibrations, in the DFT code, 2 runs (3 to 7 atoms): 67 to 406 s each on 4 vCPUs (AMD EPYC, Intel Xeon).", "single points in four functionals, with PBE0's charges and bond orders, in the DFT code, 2 runs (3 to 7 atoms): 20 to 81 s each on 4 vCPUs (AMD EPYC).", "CCSD(T) in a triple-zeta basis, and MP2 in a quadruple-zeta one, in the DFT code (10 atoms): 161 s on 16 vCPUs (AMD EPYC).", "CCSD(T) in a triple-zeta basis, and MP2 in a quadruple-zeta one, in the DFT code (7 atoms): 310 s on 8 vCPUs (AMD EPYC).", "CCSD(T) in a triple-zeta basis, and MP2 in a quadruple-zeta one, in the DFT code (3 atoms): 20 s on 4 vCPUs (AMD EPYC).", "PBE0-D3(BJ) single points of the two unrelaxed fragments, in the DFT code (7 atoms): 12 s on 4 vCPUs (AMD EPYC)."]}